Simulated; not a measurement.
{"material": "amorphous Sn₆₆Ga₃₄ oxide", "family": "amorphous oxide semiconductors", "design": {"base": "Sn", "second": "Ga", "second_percent": 34, "third": null, "third_percent": 0, "fourth": null, "fourth_percent": 0}, "nominal_atomic_percent": {"Ga": 12.01, "O": 64.66, "Sn": 23.32}, "method": "One cell of this glass, which learned potentials quenched from the melt and DFT then relaxed. One cell's values scatter about the glass's. Springs kept the hot anions from pairing. So fast a quench leaves more disorder than a real glass has, and the composition may really crystallise or unmix. VASP then calculated the cells in r²SCAN+rVV10 at one k-point, without spin. A cell counts as relaxed if no force is over 0.15 eV/Å. A learned potential proposes how the ions follow a strain or a field, and directions in which it slides are pinned. That can leave one cell's modulus a fifth too high. The moduli are Voigt's averages, an upper bound. Neighbours are counted within 1.32 times the cation's usual distance to its three nearest anions, and their means are over the cations. The mean bond length averages each kind of bond's median. The formation energy is from the elements' crystals and molecules, whose runs had their own cutoff and k-meshes, with no correction. The electrons' responses are plain r²SCAN's. ε∞ is from our DFT code, by perturbation theory on a 3×3×3 mesh, with the cells as VASP had relaxed them. The ions' part of κ is VASP's, with Born charges from a finite field at one k-point. The spectrum is VASP's, of independent electrons on a 3×3×3 mesh, with the empty bands raised by HSE06's shift. Tauc's line is fitted where α is 30,000 to 200,000 per cm, and no gap is given where it ends well below the cells' lowest transitions. The index is at 633 nm, from our DFT code's ε∞, with that spectrum's dispersion.", "check_against_measurements": {"summary": "Against measurements on dense films and bulk glasses of oxides and oxynitrides, this method's mean error, and its root-mean-square error in a change, were: density 1% low and 5% (45 cases); Young's modulus 18% low and 21% (29 cases); index 1% high and 3% (34 cases); dielectric constant κ 3% low and 37% (76 cases); Tauc gap 13% low and 23% (31 cases, and 1 with no value). Over amorphous materials of all sorts, they were 1% high and 2% for 50 bond lengths, and 1% high and 13% for 53 coordination numbers. No formation energy or thermal conductivity was compared. Those cases had ε∞ from VASP's finite field at one k-point, so the index and κ with our DFT code's ε∞ haven't been compared with measurements.", "properties": {"density": {"bar": "met", "least_change_taken_as_resolved": "12%"}, "Young's modulus": {"bar": "missed, with an error in a change of 21% (23% among films), against a bar of 11% and 64% for predicting no change", "least_change_taken_as_resolved": "26%"}, "refractive index": {"bar": "missed, with an error in a change of 4.1% among films, against a bar of 3.5% and 19% for predicting no change", "least_change_taken_as_resolved": "7%"}, "dielectric constant κ": {"bar": "missed, with an error in a change of 37% (45% among films), against a bar of 15% and 90% for predicting no change", "least_change_taken_as_resolved": "57%"}, "mean bond length": {"bar": "missed, with an error in a change of 2.7% among films, against a bar of 2% and 22% for predicting no change", "least_change_taken_as_resolved": "4%"}, "mean coordination number": {"bar": "missed, with an error in a change of 13% (15% among films), against a bar of 10% and 69% for predicting no change", "least_change_taken_as_resolved": "17%"}}}, "atoms_in_the_cell": {"Ga": 12, "O": 64, "Sn": 23}, "density_g_per_cm3": 6.136, "youngs_modulus_gpa": 128.457, "mean_coordination": 5.457, "mean_bond_length_angstrom": 2.018, "formation_energy_ev_per_atom": -1.806, "static_dielectric_constant": 13.266, "refractive_index": 2.076, "bulk_modulus_gpa": 113.083, "shear_modulus_gpa": 49.004, "electronic_dielectric_constant": 4.112, "hse06_gap_between_levels_at_gamma_ev": 2.419, "failures": [], "structure_from_the_learned_potential": {"cubic_cell_side_angstrom": 10.764, "positions_angstrom": {"Ga": [[6.822, 10.073, 5.391], [7.598, 7.283, 2.787], [4.493, 6.812, 2.07], [1.167, 3.82, 3.028], [9.072, 9.489, 0.413], [2.465, 1.476, 7.839], [2.592, 4.999, 0.665], [10.231, 5.823, 4.191], [6.098, 9.544, 1.246], [3.069, 9.297, 6.741], [0.395, 6.902, 7.685], [4.001, 7.546, 9.699]], "O": [[7.537, 2.795, 7.815], [8.114, 9.014, 2.145], [1.385, 8.61, 7.403], [7.299, 9.582, 10.606], [1.388, 10.179, 0.689], [6.729, 0.473, 8.517], [5.05, 3.775, 8.402], [10.551, 0.621, 4.142], [3.857, 2.502, 6.603], [2.957, 1.356, 0.499], [5.641, 5.105, 2.553], [2.766, 3.845, 2.083], [1.232, 6.218, 1.303], [4.778, 9.53, 10.541], [4.035, 0.959, 8.66], [6.35, 1.102, 5.889], [7.268, 4.727, 10.1], [9.474, 5.849, 5.858], [7.304, 5.78, 7.259], [10.39, 5.789, 8.853], [7.143, 6.649, 4.566], [2.808, 8.379, 5.153], [0.479, 9.237, 2.909], [0.49, 2.324, 1.935], [5.273, 3.027, 0.67], [5.96, 7.849, 1.976], [10.037, 4.245, 0.256], [8.933, 2.784, 5.058], [5.113, 10.739, 2.269], [4.803, 2.336, 3.771], [7.952, 5.876, 1.572], [2.117, 4.596, 9.745], [1.463, 2.869, 4.618], [9.676, 0.634, 7.13], [8.542, 9.055, 5.112], [5.688, 8.976, 4.496], [3.212, 8.378, 2.244], [10.152, 3.421, 7.214], [9.566, 7.12, 3.118], [4.149, 6.157, 8.438], [6.901, 8.891, 7.041], [2.758, 0.584, 3.244], [10.355, 2.108, 9.699], [2.404, 8.324, 10.175], [1.788, 5.902, 6.959], [1.58, 0.126, 8.791], [5.97, 7.43, 9.551], [1.296, 5.639, 4.109], [4.175, 8.971, 8.153], [7.822, 2.913, 2.388], [1.742, 3.148, 7.864], [4.083, 5.13, 5.929], [6.679, 3.864, 5.294], [9.711, 8.099, 7.47], [3.996, 6.191, 0.433], [7.893, 1.927, 10.668], [10.212, 4.538, 2.861], [1.576, 0.899, 6.27], [9.482, 10.26, 9.479], [10.185, 7.939, 0.454], [9.663, 0.247, 1.541], [7.645, 0.311, 3.879], [4.131, 6.521, 3.844], [3.828, 10.617, 5.578]], "Sn": [[7.091, 2.166, 4.208], [9.488, 2.337, 0.971], [3.994, 9.555, 3.732], [10.729, 9.893, 7.98], [3.132, 1.679, 4.96], [6.062, 5.529, 8.85], [8.396, 4.132, 6.543], [4.225, 1.908, 1.852], [5.594, 5.339, 4.54], [8.145, 7.457, 6.287], [6.142, 9.349, 8.887], [0.93, 0.429, 2.347], [5.595, 1.932, 7.638], [0.236, 3.933, 9.132], [9.307, 9.914, 3.477], [2.677, 6.413, 5.214], [3.21, 4.508, 7.818], [9.925, 5.983, 1.265], [3.004, 10.451, 10.175], [1.371, 8.246, 1.233], [10.639, 1.91, 5.749], [6.782, 4.18, 1.161], [8.593, 1.338, 8.883]]}}, "structure_relaxed_by_dft": {"cubic_cell_side_angstrom": 10.75, "positions_angstrom": {"Ga": [[6.816, 10.063, 5.389], [7.585, 7.273, 2.785], [4.488, 6.801, 2.056], [1.168, 3.827, 3.037], [9.058, 9.474, 0.414], [2.453, 1.469, 7.83], [2.598, 4.975, 0.659], [10.208, 5.821, 4.189], [6.102, 9.547, 1.253], [3.058, 9.305, 6.725], [0.401, 6.903, 7.693], [3.98, 7.531, 9.668]], "O": [[7.528, 2.795, 7.806], [8.1, 9.014, 2.139], [1.377, 8.599, 7.384], [7.29, 9.569, 10.579], [1.396, 10.172, 0.698], [6.718, 0.476, 8.513], [5.039, 3.764, 8.402], [10.539, 0.62, 4.146], [3.858, 2.509, 6.594], [2.954, 1.371, 0.491], [5.638, 5.095, 2.543], [2.786, 3.826, 2.096], [1.239, 6.197, 1.306], [4.764, 9.528, 10.536], [4.032, 0.94, 8.639], [6.349, 1.11, 5.884], [7.262, 4.71, 10.07], [9.457, 5.846, 5.862], [7.28, 5.772, 7.25], [10.405, 5.792, 8.885], [7.13, 6.632, 4.566], [2.793, 8.379, 5.134], [0.482, 9.217, 2.912], [0.502, 2.329, 1.943], [5.275, 3.016, 0.659], [5.954, 7.84, 1.965], [10.029, 4.232, 0.254], [8.924, 2.784, 5.048], [5.106, 10.746, 2.272], [4.803, 2.35, 3.774], [7.943, 5.87, 1.553], [2.129, 4.543, 9.727], [1.464, 2.869, 4.629], [9.666, 0.639, 7.116], [8.551, 9.036, 5.116], [5.69, 8.952, 4.484], [3.209, 8.37, 2.231], [10.125, 3.425, 7.215], [9.552, 7.124, 3.111], [4.129, 6.145, 8.404], [6.887, 8.881, 7.039], [2.75, 0.593, 3.241], [10.341, 2.1, 9.695], [2.38, 8.311, 10.154], [1.778, 5.888, 6.942], [1.565, 0.118, 8.785], [5.958, 7.418, 9.536], [1.295, 5.622, 4.105], [4.169, 8.954, 8.135], [7.817, 2.912, 2.392], [1.721, 3.14, 7.819], [4.07, 5.109, 5.912], [6.669, 3.86, 5.287], [9.676, 8.085, 7.489], [3.998, 6.174, 0.414], [7.879, 1.922, 10.67], [10.184, 4.532, 2.856], [1.58, 0.871, 6.251], [9.474, 10.252, 9.47], [10.18, 7.928, 0.45], [9.655, 0.251, 1.54], [7.644, 0.308, 3.868], [4.116, 6.512, 3.835], [3.849, 10.611, 5.563]], "Sn": [[7.085, 2.161, 4.199], [9.482, 2.333, 0.983], [4.003, 9.545, 3.718], [10.7, 9.877, 7.966], [3.134, 1.68, 4.955], [6.044, 5.523, 8.838], [8.376, 4.13, 6.529], [4.21, 1.929, 1.854], [5.579, 5.323, 4.527], [8.124, 7.447, 6.286], [6.121, 9.34, 8.882], [0.927, 0.431, 2.35], [5.591, 1.931, 7.635], [0.239, 3.921, 9.117], [9.304, 9.892, 3.479], [2.671, 6.412, 5.208], [3.205, 4.487, 7.785], [9.914, 5.977, 1.253], [2.998, 10.446, 10.165], [1.374, 8.233, 1.233], [10.631, 1.914, 5.746], [6.782, 4.17, 1.149], [8.578, 1.341, 8.88]]}}, "run_times": ["r²SCAN response to a field in our DFT code, 4 runs (99 to 102 atoms): 26 to 29 s each on one H100."]}